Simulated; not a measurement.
{"formula": "MnCl2", "space_group": "R-3m", "property": "phonon spectrum", "method": {"name": "harmonic phonons by finite displacements in r²SCAN+U+rVV10", "program": "The DFT code for the forces and phonopy 4.13 for the interpolation, with our own scripts for the force constants and sums", "known_error": "In our tests of r²SCAN on magnetic insulators, mostly with a U, the highest optical frequency at Γ, without any longitudinal shift, was typically 1% from the measured one and at worst 35% (17 crystals), and the entropy, which lacks the spins' part, up to 22% too low (4)."}, "notes": ["The force constants are from frozen waves at 8 distinct wavevectors, on a superlattice that is at least 14 Å across.", "The LO–TO splitting is from Born charges and ε∞ found by perturbation theory with PBEsol+U, on the crystal as relaxed in PBEsol+U, with a U of 3.9 eV on Mn, so the longitudinal modes and the highest frequency are less sure than the rest.", "The optical frequencies at Γ are without the shift of the longitudinal modes.", "The sums over the modes are given whether or not the crystal survives to each temperature, and leave out anharmonicity, thermal expansion and the spins' part.", "An instability between the calculated wavevectors could be missed, as could a weak one to a uniform strain.", "The Debye temperature is that of a Debye spectrum with the same mean frequency, and can lie far from the usual one, which rests on the sound waves.", "The dispersion's lines are in the reciprocal axes of the conventional cell, and run from Γ up to the wave that doubles the primitive cell. A point with * is interpolated, which is least sure for the lowest branches, and can make a real mode imaginary. At ζ = 0 the longitudinal modes have their shift for that direction.", "Wavevectors q are in the reciprocal axes of the conventional cell.", "The remaining notes are on the crystal's structure and ground state.", "In our tests on five chlorides and bromides, the gap in r²SCAN with a U was up to 1.5 eV too narrow.", "r²SCAN+U+rVV10 can choose the wrong magnetic order, or give one to a crystal that really has none."], "values": {"has_imaginary_modes": false, "highest_frequency_cm-1": 293, "optical_frequencies_at_gamma_cm-1": [148, 148, 180, 180, 241, 256], "highest_longitudinal_frequency_at_gamma_cm-1": 283, "frequencies_at_zone_boundary_cm-1": {"q = (0, 0, 3/2)": [27, 27, 56, 144, 144, 181, 181, 230, 293], "q = (0, 1/2, 1)": [72, 97, 135, 152, 171, 204, 217, 237, 270], "q = (1/2, 0, 1/2)": [76, 95, 142, 151, 186, 201, 217, 233, 262]}, "dispersion_cm-1": {"(ζ, 0, 0)": {"ζ = 0": [0, 0, 0, 148, 148, 180, 241, 256, 278], "ζ = 3/8*": [69, 87, 143, 144, 188, 198, 211, 231, 272], "ζ = 3/4": [52, 70, 109, 143, 187, 192, 228, 237, 252], "ζ = 9/8*": [40, 45, 66, 142, 158, 186, 217, 231, 277], "ζ = 3/2": [72, 97, 135, 152, 171, 204, 217, 237, 270]}, "(ζ, ζ, 0)": {"ζ = 0": [0, 0, 0, 148, 148, 180, 241, 256, 278], "ζ = 1/6*": [54, 83, 119, 162, 163, 203, 225, 230, 270], "ζ = 1/4": [72, 120, 141, 155, 174, 202, 226, 232, 257], "ζ = 1/3*": [75, 138, 138, 168, 174, 195, 223, 244, 245], "ζ = 1/2": [72, 97, 135, 152, 171, 204, 217, 237, 270]}, "(0, 0, ζ)": {"ζ = 0": [0, 0, 0, 148, 148, 180, 180, 241, 283], "ζ = 3/8*": [11, 11, 21, 147, 147, 180, 180, 239, 285], "ζ = 3/4*": [20, 20, 39, 145, 145, 181, 181, 235, 288], "ζ = 9/8*": [25, 25, 51, 145, 145, 181, 181, 231, 292], "ζ = 3/2": [27, 27, 56, 144, 144, 181, 181, 230, 293]}}, "density_of_states": {"bin_width_cm-1": 20, "percent_of_modes": [0, 1, 5, 9, 4, 4, 6, 13, 10, 7, 11, 17, 5, 7, 0]}, "mean_frequency_cm-1": 168, "mean_frequency_by_element_cm-1": {"Mn": 151, "Cl": 177}, "debye_temperature_of_the_mean_frequency_K": 323, "widest_gap_cm-1": 0, "zero_point_energy_meV_per_atom": 31.3, "vibrational_free_energy_meV_per_atom": {"50 K": 31, "100 K": 27, "200 K": 8, "298 K": -22, "600 K": -156, "1000 K": -393}, "vibrational_entropy_J_per_K_mol_atoms": {"50 K": 3.6, "100 K": 11.3, "200 K": 24.5, "298 K": 33.5, "600 K": 50.4, "1000 K": 63.0}, "isochoric_heat_capacity_J_per_K_mol_atoms": {"50 K": 6.8, "100 K": 15.5, "200 K": 21.8, "298 K": 23.4, "600 K": 24.6, "1000 K": 24.8}, "isochoric_specific_heat_at_298_K_J_per_g_K": 0.559, "mean_on_site_force_constant_N_per_m": {"Mn": 92, "Cl": 73}, "rms_displacement_along_one_axis_at_298_K_Å": {"Mn": 0.131, "Cl": 0.126}, "rms_displacement_along_one_axis_at_0_K_Å": {"Mn": 0.053, "Cl": 0.058}, "rms_displacement_by_axis_at_298_K_Å": {"Mn": {"c": 0.165, "perpendicular to c": 0.11}, "Cl": {"c": 0.134, "perpendicular to c": 0.121}}}, "measured": ["Measured: Debye temperature 327 K (calorimetric, from heat capacity using layer-lattice formula).", "Measured: heat capacity 24.31 J/(K·mol of atoms) (298.15 K, low-temperature calorimetry).", "Measured: heat capacity 72.9 J/(mol K), or 24.3 J/(K·mol of atoms) (298.15 K, evaluated compilation).", "Measured: heat capacity 72.9 J/(mol K) (298 K).", "Measured: highest zone-centre phonon 234.5 cm⁻¹ (298 K, A1g mode, Raman).", "Measured: standard entropy 28.26 cal/(mol K) (298.15 K, low-temperature calorimetry).", "Measured: standard entropy 118.2 J/(mol K) (hexagonal, 298 K).", "Measured: standard entropy 117 J/(mol K) (298 K)."], "structure": {"cell": {"a": 3.692, "c": 17.423}, "sites": [["Mn", "3a", 0, 0, 0], ["Cl", "6c", 0, 0, 0.2536]], "relaxed_in": "r²SCAN+U+rVV10 (U = 1.7 eV on Mn)", "starting_structure": "a calculated one from the Materials Project"}, "ground_state": {"method": "r²SCAN+U+rVV10", "program": "dft", "energy_above_hull_meV_per_atom": 0, "magnetic_order": "antiferromagnetic"}, "notes_on_the_results": {"notes": ["The zone's boundary is listed only where a wave doubles the cell. The softest mode there has 54% of its kinetic energy on Cl and 46% on Mn, and moves the atoms mostly perpendicular to c.", "The spectrum has no gap wider than 6 cm⁻¹.", "The forces are those of its calculated antiferromagnetic order at 0 K."]}, "run_times": {"this_property": ["r²SCAN+U+rVV10 single point (6 atoms, 128 k-points, spin-polarised): 10 s on 4 vCPUs (AMD EPYC).", "r²SCAN+U+rVV10 single point, 26 runs (spin-polarised): from 5 s (6 atoms, 128 k-points) to 21 s (24 atoms, 32 k-points) on 16 vCPUs (AMD EPYC), summing to 5.8 min.", "PBEsol+U single point (6 atoms, 100 k-points, spin-polarised): 5 s on 4 vCPUs (AMD EPYC).", "PBEsol+U relaxation, 3 runs (6 atoms, spin-polarised): from 4 s (100 k-points, 2 steps) to 8 s (100 k-points, 7 steps) on 4 vCPUs (AMD EPYC), summing to 18 s.", "PBEsol+U single point with band energies, 2 runs (6 atoms, 256 k-points, spin-polarised): 6 s (bands at 15 k-points) and 10 s (bands at 59 k-points) on 4 vCPUs (AMD EPYC).", "PBEsol+U DFPT permittivity and Born charges with their ground state (6 atoms, 100 k-points, further k-points of its own for the field's response, spin-polarised): 18 s on 4 vCPUs (AMD EPYC).", "phonopy, phonon spectrum and thermal properties from given force constants (3 atoms): 3 s on 4 vCPUs (AMD EPYC).", "phonopy, phonon density of states from given force constants (3 atoms): 2 s on 4 vCPUs (AMD EPYC).", "phonopy, phonon dispersion from given force constants (3 atoms): 2 s on 4 vCPUs (AMD EPYC).", "Together these used 99 vCPU-minutes."]}}